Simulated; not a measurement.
{"formula": "Pd3CuGa", "space_group": "Cmcm", "property": "electric field gradients and quadrupole couplings", "method": {"name": "r²SCAN", "program": "our DFT code", "known_error": "In our tests on 74 crystals, 83 quadrupole couplings of various elements lay typically 10% from the measured ones, and within 25% four times in five, though small ones can be far off."}, "notes": ["The gradients are for atoms at rest. Vzz is the tensor's principal value of largest size. A coupling is the size of eQVzz/h, for the isotope's tabulated quadrupole moment Q (Stone, IAEA, INDC(NDS)-0833, 2021). A site's number counts its element's sites in the structure's order."], "caution": "Some of these results are doubtful; see the notes after them.", "values": {"sites": {"Pd1": {"Vzz_1e21_V_per_m2": -2.87, "asymmetry": 0.12, "isotope": "105Pd", "quadrupole_coupling_size_MHz": 45.8, "highest_NQR_line_MHz": 13.7}, "Pd2": {"Vzz_1e21_V_per_m2": 1.55, "asymmetry": 0.04, "isotope": "105Pd", "quadrupole_coupling_size_MHz": 24.8, "highest_NQR_line_MHz": 7.43}, "Pd3": {"Vzz_1e21_V_per_m2": -2.57, "asymmetry": 0.56, "isotope": "105Pd", "quadrupole_coupling_size_MHz": 41.0, "highest_NQR_line_MHz": 11.7}, "Cu": {"Vzz_1e21_V_per_m2": -1.09, "asymmetry": 0.01, "Vzz_axis": "along b", "isotope": "63Cu", "quadrupole_coupling_size_MHz": 5.82, "highest_NQR_line_MHz": 2.91}, "Ga": {"Vzz_1e21_V_per_m2": -0.67, "asymmetry": 0.08, "isotope": "69Ga", "quadrupole_coupling_size_MHz": 2.77, "highest_NQR_line_MHz": 1.39}}}, "structure": {"cell": {"a": 4.126, "b": 16.369, "c": 4.126}, "sites": [["Pd", "4c", 0, 0.0592, 0.25], ["Pd", "4c", 0, 0.2499, 0.25], ["Pd", "4c", 0, 0.4413, 0.25], ["Cu", "4c", 0, 0.6517, 0.25], ["Ga", "4c", 0, 0.8494, 0.25]], "relaxed_in": "r²SCAN", "starting_structure": "a calculated one from the Alexandria database"}, "ground_state": {"method": "r²SCAN", "program": "our DFT code", "energy_above_hull_meV_per_atom": 6, "magnetic_order": "none"}, "notes_on_the_results": {"notes": ["At Cu, a coarser mesh of k-points changes the gradient by 5%.", "By Löwdin's projections, Cu's d orbitals hold 9.76 electrons, and dxy + dx²−y² − (dxz + dyz)/2 − dz² is −0.02, with z along the axis of Vzz. These counts move charge from anions to cations, so they compare only between sites with like neighbours, and to about 0.03 electron. A positive imbalance makes Vzz more positive, but uneven p orbitals, which aren't counted, often outweigh it.", "The gradient at Pd1, Pd2 and Pd3 is what is left of large parts that cancel. In our repeats of gradients over 0.3 × 10²¹ V/m² that passed our other checks, our DFT code's and VASP's sizes differed by over a quarter at 3 of 36 sites of Pd and 12 of 55 of Pt.", "At Pd1, Pd2, Pd3 and Ga, a coarser mesh of k-points may change the gradient by up to a quarter, or by 0.04 × 10²¹ V/m² where it is small."]}, "run_times": {"this_property": ["Our DFT code, r²SCAN single point with electric field gradients, 2 runs (10 atoms): 18 s (1,280 k-points) and 41 s (2,940 k-points) on 16 vCPUs (AMD EPYC).", "Our DFT code, r²SCAN single point (10 atoms, 576 k-points): 48 s on 4 vCPUs (AMD EPYC).", "Together these used 19 vCPU-minutes."]}}